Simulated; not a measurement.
{"formula": "Ti2FeB2", "space_group": "P4/mbm", "property": "magnetic moments under pressure", "method": {"name": "r²SCAN, from cells of slightly less and more volume with the shape and atoms relaxed, at 0 K", "program": "dft", "known_error": "In our tests of r²SCAN on three strongly magnetic metals, the net moment's fall with pressure was within 12% of the measured one in two of them, but three times too small in YFe₂, and in 29 crystals whose d ln m/d ln V was 1 or more, another meta-GGA found no magnetic order in half, and typically differed by a factor of two in the rest."}, "notes": ["The remaining notes are on the crystal's structure and ground state.", "r²SCAN puts the magnetic metals Cr, Fe and Co too low in energy beside many of their compounds, so one that has been made can seem unstable, most of all where that element is among its competing phases.", "r²SCAN can give a metal moments that are too large, or that the real one lacks, and can choose the wrong order."], "structure": {"cell": {"a": 5.678, "c": 3.18}, "sites": [["Ti", "4g", 0.18, 0.68, 0], ["Fe", "2b", 0, 0, 0.5], ["B", "4h", 0.3886, 0.8886, 0.5]], "relaxed_in": "r²SCAN", "starting_structure": "a calculated one from the Alexandria database"}, "values": {"log_moment_slope_with_log_volume": 5.56, "hydrostatic_bulk_modulus_GPa": 223}, "ground_state": {"method": "r²SCAN", "program": "dft", "energy_above_hull_meV_per_atom": 16, "magnetic_order": "antiferromagnetic"}, "notes_on_the_results": {"notes": ["With 2% less and more volume (steps of 0.02 in ln V), and the shape and atoms relaxed, in the same magnetic order, the pressure changes by +4.67 and −4.24 GPa, which is a bulk modulus of 223 GPa. Each 1% of volume changes a by 0.31% and c by 0.38%.", "The integral of the spin density's size, which is 0.24 μB per atom, changes by −10.31% when squeezed and by +11.92% when stretched, so d ln m/d ln V is 5.56."]}, "run_times": {"this_property": ["r²SCAN relaxation in a fixed cell, 6 runs (20 atoms, 396 k-points, spin-polarised): from 40 s (3 steps) to 93 s (4 steps) on 16 vCPUs (AMD EPYC), summing to 6.4 min."]}}